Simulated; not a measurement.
{"formula": "Ba2Fe3O8", "space_group": "P-1", "property": "effective masses", "method": {"name": "r²SCAN+U without spin–orbit coupling or phonons, as the bare bands' conductivity masses, averaged over each edge's carriers at 300 K", "program": "The DFT code and BoltzTraP2 26.3.1", "known_error": "We have no test on magnets or on bands as narrow as its electrons' and holes', whose masses depend strongly on the functional and the U, and whose real carriers often hop as small polarons."}, "notes": ["A carrier's mass is the harmonic mean over directions.", "The distance to the next band is the least at one k-point, among the states within 0.1 eV of the edge.", "The moments are held in their order, which a real crystal may have lost at 300 K. Another order, even of nearly the same energy, can halve or double a heavy mass.", "These masses can depend strongly on the U, and with the same U two codes differed by a quarter in one of our tests. Real carriers in such a crystal may hop as small polarons, which are left out.", "The remaining notes are on the crystal's structure and ground state.", "In our tests on oxides, the gap in r²SCAN with a U missed measured ones by 0.5 eV on average, and was about as often too wide as too narrow.", "r²SCAN+U can choose the wrong magnetic order, or give one to a crystal that really has none.", "With a U, an order of the d orbitals can distort a crystal far more than it really does."], "caution": "Some of these results are doubtful; see the notes after them.", "values": {"electron_mass_mₑ": 3.4, "electron_masses_by_direction_mₑ": {"at 12° from [110]": 1.6, "at 9° from [1−10]": 5.6, "at 10° from the normal to the ab plane": 14}, "electron_density_of_states_mass_mₑ": 7.1, "effective_density_of_conduction_states_at_300_K_per_cm3": 4.7e+20, "distance_to_the_next_conduction_band_of_its_spin_eV": 0.01, "hole_mass_mₑ": 3.5, "hole_masses_by_direction_mₑ": {"at 5° from a": 1.6, "at 9° from b": 5.5, "at 6° from the normal to the ab plane": 23}, "hole_density_of_states_mass_mₑ": 5.5, "effective_density_of_valence_states_at_300_K_per_cm3": 3.2e+20, "distance_to_the_next_valence_band_of_its_spin_eV": 0.13}, "structure": {"cell": {"a": 5.265, "b": 6.391, "c": 6.476, "alpha": 110.29, "beta": 112.62, "gamma": 94.62}, "sites": [["Ba", "2i", 0.2534, 0.7198, 0.4456], ["Fe", "1a", 0, 0, 0], ["Fe", "2i", 0.4206, 0.2716, 0.9681], ["O", "2i", 0.1019, 0.0242, 0.7617], ["O", "2i", 0.2507, 0.2878, 0.1844], ["O", "2i", 0.3051, 0.4718, 0.7899], ["O", "2i", 0.3613, 0.8746, 0.1546]], "relaxed_in": "r²SCAN+U (U = 2.5 eV on Fe)", "starting_structure": "a guess, made by putting other elements into a known structure and scaling its cell"}, "ground_state": {"method": "r²SCAN+U", "program": "dft", "energy_above_hull_meV_per_atom": 54, "magnetic_order": "antiferromagnetic"}, "notes_on_the_results": {"notes": ["The gap of these bands, 1.20 eV, is well under HSE06's, 2.27, but HSE06 can overstate the gaps of such compounds, so either may be the nearer.", "The magnetic cell is twice as large as the crystal's primitive cell. That folds the bands, so the next band can be the same one, brought from another wavevector.", "The remaining notes are on the crystal's structure and ground state.", "The crystal's relaxation began in space group C2/m with 13 atoms in the primitive cell, and didn't keep that symmetry."]}, "run_times": {"this_property": ["r²SCAN+U single point with band energies, 6 runs (26 atoms, 126 k-points, spin-polarised): from 36 s (bands at 2 k-points) to 3.4 min (bands at 320 k-points) on 16 vCPUs (Intel Xeon), summing to 11 min.", "BoltzTraP2, band interpolation and Boltzmann transport (26 atoms, 14 bands, 608 irreducible k-points): 11 s on 4 vCPUs (AMD EPYC).", "Together these used 3.0 vCPU-hours."]}}